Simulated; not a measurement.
{"formula": "MnIr5", "space_group": "Cm", "property": "plasma frequency and Fermi velocity", "method": {"name": "r²SCAN", "program": "The DFT code and BoltzTraP2 26.3.1", "known_error": "In our tests on 28 metals, its plasma frequencies missed the measured ones by 13% in the median and were mostly too high, most of all in the magnets Fe and FeSn, at 1.7 and 2.6 times the measured."}, "notes": ["BoltzTraP2 interpolated the bands from 14860 irreducible k-points. The sums over the Fermi surface are at 300 K, without spin–orbit coupling. The plasma frequency is Drude's, unscreened. All electrons are taken to have one mean free path λ, which isn't calculated. Correlations that make electrons heavier are left out.", "These are the figures of the magnetic order that is given, and can change much with that order.", "The remaining notes are on the crystal's structure and ground state.", "r²SCAN can give a metal moments that are too large, or that the real one lacks, and can choose the wrong order."], "caution": "The crystal's structure or ground state is in some doubt; see the notes after the results.", "structure": {"cell": {"a": 9.884, "b": 2.729, "c": 6.489, "beta": 104.78}, "sites": [["Mn", "2a", 0, 0, 0], ["Ir", "2a", 0.0545, 0, 0.6114], ["Ir", "2a", 0.3325, 0, 0.6725], ["Ir", "2a", 0.3845, 0, 0.278], ["Ir", "2a", 0.662, 0, 0.3288], ["Ir", "2a", 0.7223, 0, 0.9476]], "relaxed_in": "r²SCAN", "starting_structure": "a calculated one from the Alexandria database"}, "values": {"plasma_frequency_eV": 3.55, "rms_fermi_velocity_1e5_m_per_s": 2.67, "resistivity_times_mean_free_path_1e-16_ohm_m2": 11.7, "lowest_plasma_frequency_eV": 2.62, "highest_plasma_frequency_eV": 4.61, "resistivity_times_mean_free_path_along_best_axis_1e-16_ohm_m2": 7.88, "resistivity_times_mean_free_path_along_worst_axis_1e-16_ohm_m2": 17.0}, "ground_state": {"method": "r²SCAN", "program": "dft", "energy_above_hull_meV_per_atom": 60, "magnetic_order": "antiferromagnetic"}, "notes_on_the_results": {"notes": ["The plasma frequency is 4.61 eV along b, 3.11 at 25° from the normal to the ab plane and 2.62 at 4° from [10−1], with a root mean square of 3.55. On their own k-mesh, these sums have 0.95 states per eV and atom at the Fermi level.", "The resistivity times λ is 7.88 × 10⁻¹⁶ Ω m² along b, 14.2 at 22° from the normal to the ab plane and 17.0 at 6° from [10−1], with a harmonic mean of 11.7.", "The remaining notes are on the crystal's structure and ground state.", "Another structure of this formula, one from Alexandria in space group P2/m, lies 42 meV per atom below the crystal."]}, "run_times": {"this_property": ["r²SCAN single point with band energies, 53 runs (12 atoms, 576 k-points, spin-polarised): from 78 s (bands at 472 k-points) to 3.5 min (bands at 480 k-points) on 16 vCPUs, summing to 1.9 h.", "BoltzTraP2, band interpolation and Boltzmann transport, 3 runs (12 atoms, 22 bands): from 6 s (242 irreducible k-points) to 17 s (1,838 irreducible k-points) on 4 vCPUs (Intel Xeon), summing to 30 s.", "BoltzTraP2, band interpolation and Boltzmann transport, 2 runs (12 atoms, 22 bands): 2.9 min (5,186 irreducible k-points) and 10 min (14,860 irreducible k-points) on 32 vCPUs (AMD EPYC).", "Together these used 38 vCPU-hours."]}}